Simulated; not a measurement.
{"formula": "SrTiO3", "space_group": "P6_3/mmc", "property": "large polarons", "method": {"name": "r²SCAN, by Fröhlich's model and Feynman's solution of it, from the band masses, the Born charges and the vibrations at Γ", "program": "dft", "known_error": "In our tests on six simple semiconductors and halides, the electrons' coupling lay within 20% of the value that follows from measurements in five (listed by Devreese, arXiv:cond-mat/0004497) and was half of it in CuCl (whose measured phonon we took from memory), and holes, edges of d or f bands and compounds of Pb, Bi or Po weren't tested."}, "notes": ["Masses are in electron masses, at the polar phonons' energy from each band edge, and α is the Fröhlich coupling. The model leaves out short-range forces, which can trap a carrier whatever its α.", "The remaining notes are on the crystal's structure and ground state.", "The gap in r²SCAN is typically 20 to 30% too narrow, by our tests."], "caution": "Some of these results are doubtful; see the notes after them.", "values": {"electron_frohlich_coupling": null, "electron_polaron_binding_meV": null, "electron_polaron_mass_m_e": null, "hole_frohlich_coupling": null, "hole_polaron_binding_meV": null, "hole_polaron_mass_m_e": null, "mean_longitudinal_polar_phonon_meV": null}, "structure": {"cell": {"a": 5.576, "c": 13.743}, "sites": [["Sr", "2b", 0, 0, 0.25], ["Sr", "4f", "1/3", "2/3", 0.1037], ["Ti", "2a", 0, 0, 0], ["Ti", "4f", "1/3", "2/3", 0.6532], ["O", "6h", 0.5112, 0.0224, 0.25], ["O", "12k", 0.1644, 0.3288, 0.582]], "relaxed_in": "r²SCAN", "starting_structure": "a calculated one from the Materials Project"}, "ground_state": {"method": "r²SCAN", "program": "dft", "energy_above_hull_meV_per_atom": 47, "magnetic_order": "none"}, "notes_on_the_results": {"notes": ["A vibration at Γ is imaginary, at 93i cm⁻¹, so the crystal would distort. That vibration's kinetic energy is 100% O.", "ε∞ is 5.20. What follows is for the undistorted crystal, and leaves out any vibration that stays imaginary with the long wave's own field. By the others, 1/ε∞ − 1/ε₀, as a mean over directions, is 0.184. The longitudinal polar modes that screen most lie between 53 and 101 meV. Of all this, only ε∞ counts as a value.", "Electrons, at Γ: the conductivity mass is 0.75, and α uses ⟨√m⟩² = 0.75. Summed over the polar modes, α is 2.11, and with a mean phonon of 80 meV the length √(ħ/2mω) is 7.9 Å. The polaron is bound by 175 meV, and its mass is 1.1. None of these numbers for the electrons counts as a value, since the crystal would distort.", "Holes, at Γ: the conductivity mass is 1.3, and α uses ⟨√m⟩² = 1.8. Summed over the polar modes, α is 3.26, and with a mean phonon of 81 meV the length √(ħ/2mω) is 5.1 Å. That is only a few atomic spacings, so the model's values are rough, and the carrier may well trap itself and hop. The polaron is bound by 276 meV, and its mass is 2.7. By direction and band, the masses run from about 1.3 to 5.6 or more, so one mass stands for them only roughly. None of these numbers for the holes counts as a value, since the crystal would distort, and since their band is so far from a parabola that the fitted conductivity mass may be far too light.", "The remaining notes are on the crystal's structure and ground state.", "The crystal lies 47 meV per atom above another structure of this formula, one from the Materials Project in space group I4/mcm."]}, "run_times": {"this_property": ["r²SCAN DFPT Γ-point phonons, permittivity and Born charges with their ground state (30 atoms, 50 k-points, further k-points of its own for the field's response): 2.3 min on 16 vCPUs (AMD EPYC).", "r²SCAN single point with band energies (30 atoms, 32 k-points, bands at 42 k-points): 15 s on 16 vCPUs (AMD EPYC).", "Together these used 41 vCPU-minutes."]}}